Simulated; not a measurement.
{"series": "A free film of polar orthorhombic (Pca2₁) Hf0.5Zr0.5O2 with (101) faces, at its crystal's own lattice, with 3 × (H2O taken up) on each face of the cell, with 1 × (H⁺ taken off on the polarisation's positive face and H⁺ added on its negative one) in the cell", "what_changes": "the thickness", "about": "These values are gathered from the members' own records, and the series may have further members that aren't given here. A pair of members is compared in the methods that have both. The methods disagree on it if two put it in opposite orders, each by more than any stated margin, and it's otherwise too close to tell if one is within that margin. Signs are counted likewise. A percentage is null where the mean size is within the margin. Agreement between methods doesn't show that they're right.", "quantities": [{"quantity": "the mean surface energy of its two faces, against free H2O at 0 K, in J/m²", "methods_and_checks": ["Single points, in VASP unless another code is named, on r²SCAN+rVV10 structures that the learned potential PET-MAD searched, at 0 K with static nuclei. One-shot HSE06 is HSE06's energy and levels on r²SCAN+rVV10's orbitals, without self-consistency. It hasn't been checked against measurements. A search with twice the effort, from another seed, found a lower form, by over 0.02 J/m², in 3 of 34 films with an ending or moved ions that keep their phase. The largest gain was 0.09 J/m², or 8% of their mean surface energy. The records give the forms so found, but a film with no such start may have missed as much."], "members": [{"member": "4 layers", "note": "The bare film that its change counts from is only metastable, 0.17 J/m² over one that has left the phase, in r²SCAN+rVV10.", "r²SCAN+rVV10": -0.106, "r²SCAN": -0.152, "PBEsol": -0.178, "LDA": -0.448, "one-shot HSE06": -0.036, "HSE06": -0.042}, {"member": "6 layers", "note": "The bare film that its change counts from is only metastable, 0.07 J/m² over one that has left the phase, in r²SCAN+rVV10.", "r²SCAN+rVV10": -0.101, "r²SCAN": -0.149, "PBEsol": -0.175, "LDA": -0.446, "one-shot HSE06": -0.032, "HSE06": -0.038}, {"member": "8 layers", "note": "The bare film that its change counts from is only metastable, 0.21 J/m² over one that has left the phase, in r²SCAN+rVV10.", "r²SCAN+rVV10": -0.099, "r²SCAN": -0.149, "PBEsol": -0.194, "LDA": -0.452, "one-shot HSE06": -0.029}, {"member": "12 layers", "note": "The bare film that its change counts from is only metastable, 0.32 J/m² over one that has left the phase, in r²SCAN+rVV10. Some of its molecules are on no cation, and its levels depend on how those are turned, so they aren't compared.", "r²SCAN+rVV10": -0.086, "r²SCAN": -0.143, "PBEsol": -0.189, "LDA": -0.435, "one-shot HSE06": -0.037}], "agreement": {"margin": 0.02, "all methods": {"on_each_member's_sign": {"agree": 4, "disagree": 0}, "on_each_pair's_order": {"agree": 0, "disagree": 0, "too_close_to_tell": 6}}, "r²SCAN against r²SCAN+rVV10": {"on_each_member's_sign": {"agree": 4, "disagree": 0}, "on_each_pair's_order": {"agree": 0, "disagree": 0, "too_close_to_tell": 6}, "mean_difference": -0.0502, "mean_absolute_difference_as_percent_of_the_mean_size": 51.3, "mean_absolute_difference_in_changes_between_members_as_percent_of_their_mean_size": null}, "PBEsol against r²SCAN+rVV10": {"on_each_member's_sign": {"agree": 4, "disagree": 0}, "on_each_pair's_order": {"agree": 0, "disagree": 0, "too_close_to_tell": 6}, "mean_difference": -0.086, "mean_absolute_difference_as_percent_of_the_mean_size": 87.8, "mean_absolute_difference_in_changes_between_members_as_percent_of_their_mean_size": null}, "LDA against r²SCAN+rVV10": {"on_each_member's_sign": {"agree": 4, "disagree": 0}, "on_each_pair's_order": {"agree": 0, "disagree": 0, "too_close_to_tell": 6}, "mean_difference": -0.347, "mean_absolute_difference_as_percent_of_the_mean_size": 354.3, "mean_absolute_difference_in_changes_between_members_as_percent_of_their_mean_size": null}, "one-shot HSE06 against r²SCAN+rVV10": {"on_each_member's_sign": {"agree": 4, "disagree": 0}, "on_each_pair's_order": {"agree": 0, "disagree": 0, "too_close_to_tell": 6}, "mean_difference": 0.0645, "mean_absolute_difference_as_percent_of_the_mean_size": 65.8, "mean_absolute_difference_in_changes_between_members_as_percent_of_their_mean_size": null}, "HSE06 against r²SCAN+rVV10": {"on_each_member's_sign": {"agree": 2, "disagree": 0}, "on_each_pair's_order": {"agree": 0, "disagree": 0, "too_close_to_tell": 1}, "mean_difference": 0.0635, "mean_absolute_difference_as_percent_of_the_mean_size": 61.4, "mean_absolute_difference_in_changes_between_members_as_percent_of_their_mean_size": null}}}, {"quantity": "the film's energy over the compound's usual crystal, against free H2O at 0 K, in meV per cation", "methods_and_checks": ["Single points, in VASP unless another code is named, on r²SCAN+rVV10 structures that the learned potential PET-MAD searched, at 0 K with static nuclei. One-shot HSE06 is HSE06's energy and levels on r²SCAN+rVV10's orbitals, without self-consistency. It hasn't been checked against measurements. A search with twice the effort, from another seed, found a lower form, by over 0.02 J/m², in 3 of 34 films with an ending or moved ions that keep their phase. The largest gain was 0.09 J/m², or 8% of their mean surface energy. The records give the forms so found, but a film with no such start may have missed as much."], "members": [{"member": "4 layers", "note": "The bare film that its change counts from is only metastable, 0.17 J/m² over one that has left the phase, in r²SCAN+rVV10.", "r²SCAN+rVV10": -22.3, "r²SCAN": -32.4, "PBEsol": -46.9, "LDA": -214.0, "one-shot HSE06": 45.6, "HSE06": 42.3}, {"member": "6 layers", "note": "The bare film that its change counts from is only metastable, 0.07 J/m² over one that has left the phase, in r²SCAN+rVV10.", "r²SCAN+rVV10": 0.1, "r²SCAN": -2.4, "PBEsol": -11.9, "LDA": -127.3, "one-shot HSE06": 54.0, "HSE06": 51.9}, {"member": "8 layers", "note": "The bare film that its change counts from is only metastable, 0.21 J/m² over one that has left the phase, in r²SCAN+rVV10.", "r²SCAN+rVV10": 10.3, "r²SCAN": 11.9, "PBEsol": -0.4, "LDA": -86.4, "one-shot HSE06": 57.9}, {"member": "12 layers", "note": "The bare film that its change counts from is only metastable, 0.32 J/m² over one that has left the phase, in r²SCAN+rVV10. Some of its molecules are on no cation, and its levels depend on how those are turned, so they aren't compared.", "r²SCAN+rVV10": 22.2, "r²SCAN": 27.2, "PBEsol": 19.0, "LDA": -39.9, "one-shot HSE06": 59.1}], "agreement": {"margin": 3.0, "all methods": {"on_each_member's_sign": {"agree": 0, "disagree": 4}, "on_each_pair's_order": {"agree": 5, "disagree": 0, "too_close_to_tell": 1}}, "r²SCAN against r²SCAN+rVV10": {"on_each_member's_sign": {"agree": 3, "disagree": 0, "too_close_to_tell": 1}, "on_each_pair's_order": {"agree": 6, "disagree": 0}, "mean_difference": -1.5, "mean_absolute_difference_as_percent_of_the_mean_size": 35.0, "mean_absolute_difference_in_changes_between_members_as_percent_of_their_mean_size": 34.4}, "PBEsol against r²SCAN+rVV10": {"on_each_member's_sign": {"agree": 2, "disagree": 0, "too_close_to_tell": 2}, "on_each_pair's_order": {"agree": 6, "disagree": 0}, "mean_difference": -12.6, "mean_absolute_difference_as_percent_of_the_mean_size": 92.0, "mean_absolute_difference_in_changes_between_members_as_percent_of_their_mean_size": 45.6}, "LDA against r²SCAN+rVV10": {"on_each_member's_sign": {"agree": 1, "disagree": 2, "too_close_to_tell": 1}, "on_each_pair's_order": {"agree": 6, "disagree": 0}, "mean_difference": -119.0, "mean_absolute_difference_as_percent_of_the_mean_size": 870.5, "mean_absolute_difference_in_changes_between_members_as_percent_of_their_mean_size": 291.9}, "one-shot HSE06 against r²SCAN+rVV10": {"on_each_member's_sign": {"agree": 2, "disagree": 1, "too_close_to_tell": 1}, "on_each_pair's_order": {"agree": 5, "disagree": 0, "too_close_to_tell": 1}, "mean_difference": 51.6, "mean_absolute_difference_as_percent_of_the_mean_size": 375.8, "mean_absolute_difference_in_changes_between_members_as_percent_of_their_mean_size": 69.1}, "HSE06 against r²SCAN+rVV10": {"on_each_member's_sign": {"agree": 0, "disagree": 1, "too_close_to_tell": 1}, "on_each_pair's_order": {"agree": 1, "disagree": 0}, "mean_difference": 58.2, "mean_absolute_difference_as_percent_of_the_mean_size": 519.6, "mean_absolute_difference_in_changes_between_members_as_percent_of_their_mean_size": 57.1}}}, {"quantity": "the film's gap, in eV", "methods_and_checks": ["Single points, in VASP unless another code is named, on r²SCAN+rVV10 structures that the learned potential PET-MAD searched, at 0 K with static nuclei. One-shot HSE06 is HSE06's energy and levels on r²SCAN+rVV10's orbitals, without self-consistency. The crystals' ionisation energies in HSE06, one-shot or self-consistent, against 9 from photoemission on oxides and GaN: 7% off on average (our mark is 10%), and 3 are too large in size; the changes between them are 71% off (mark 50%), and 24 of 27 go the right way. This missed our marks. A search with twice the effort, from another seed, found a lower form, by over 0.02 J/m², in 3 of 34 films with an ending or moved ions that keep their phase. The largest gain was 0.09 J/m², or 8% of their mean surface energy. The records give the forms so found, but a film with no such start may have missed as much. With hydrogen on the faces, the levels depend on which of several nearly tied arrangements is lowest. In 33 of our first 94 watered films with several forms, those within 0.1 eV of each other differed by over 0.5 eV in the vacuum's step, and by up to 1.9 eV, or 30% of an ionisation energy. One-shot gaps are wider than self-consistent ones by 10% in TiO2, 32% in CeO2, and within 5% of them in our other compounds that had both."], "members": [{"member": "4 layers", "note": "The bare film that its change counts from is only metastable, 0.17 J/m² over one that has left the phase, in r²SCAN+rVV10.", "r²SCAN+rVV10": 4.67, "one-shot HSE06": 5.76, "HSE06": 5.55}, {"member": "6 layers", "note": "The bare film that its change counts from is only metastable, 0.07 J/m² over one that has left the phase, in r²SCAN+rVV10.", "r²SCAN+rVV10": 4.56, "one-shot HSE06": 5.57, "HSE06": 5.37}, {"member": "8 layers", "note": "The bare film that its change counts from is only metastable, 0.21 J/m² over one that has left the phase, in r²SCAN+rVV10.", "r²SCAN+rVV10": 4.47, "one-shot HSE06": 5.42}, {"member": "12 layers", "note": "The bare film that its change counts from is only metastable, 0.32 J/m² over one that has left the phase, in r²SCAN+rVV10. Some of its molecules are on no cation, and its levels depend on how those are turned, so they aren't compared."}], "agreement": {"margin": 0.05, "all methods": {"on_each_member's_sign": {"agree": 3, "disagree": 0}, "on_each_pair's_order": {"agree": 3, "disagree": 0}}, "one-shot HSE06 against r²SCAN+rVV10": {"on_each_member's_sign": {"agree": 3, "disagree": 0}, "on_each_pair's_order": {"agree": 3, "disagree": 0}, "mean_difference": 1.02, "mean_absolute_difference_as_percent_of_the_mean_size": 22.3, "mean_absolute_difference_in_changes_between_members_as_percent_of_their_mean_size": 70.0}, "HSE06 against r²SCAN+rVV10": {"on_each_member's_sign": {"agree": 2, "disagree": 0}, "on_each_pair's_order": {"agree": 1, "disagree": 0}, "mean_difference": 0.845, "mean_absolute_difference_as_percent_of_the_mean_size": 18.3, "mean_absolute_difference_in_changes_between_members_as_percent_of_their_mean_size": 63.6}}}, {"quantity": "the crystal's ionisation energy through the film's faces, as their mean, in eV", "methods_and_checks": ["Single points, in VASP unless another code is named, on r²SCAN+rVV10 structures that the learned potential PET-MAD searched, at 0 K with static nuclei. One-shot HSE06 is HSE06's energy and levels on r²SCAN+rVV10's orbitals, without self-consistency. The crystals' ionisation energies in HSE06, one-shot or self-consistent, against 9 from photoemission on oxides and GaN: 7% off on average (our mark is 10%), and 3 are too large in size; the changes between them are 71% off (mark 50%), and 24 of 27 go the right way. This missed our marks. A search with twice the effort, from another seed, found a lower form, by over 0.02 J/m², in 3 of 34 films with an ending or moved ions that keep their phase. The largest gain was 0.09 J/m², or 8% of their mean surface energy. The records give the forms so found, but a film with no such start may have missed as much. With hydrogen on the faces, the levels depend on which of several nearly tied arrangements is lowest. In 33 of our first 94 watered films with several forms, those within 0.1 eV of each other differed by over 0.5 eV in the vacuum's step, and by up to 1.9 eV, or 30% of an ionisation energy. One-shot gaps are wider than self-consistent ones by 10% in TiO2, 32% in CeO2, and within 5% of them in our other compounds that had both."], "members": [{"member": "4 layers", "note": "The bare film that its change counts from is only metastable, 0.17 J/m² over one that has left the phase, in r²SCAN+rVV10.", "r²SCAN+rVV10": 6.24, "one-shot HSE06": 6.99, "HSE06": 6.98}, {"member": "6 layers", "note": "The bare film that its change counts from is only metastable, 0.07 J/m² over one that has left the phase, in r²SCAN+rVV10.", "r²SCAN+rVV10": 6.17, "one-shot HSE06": 6.92, "HSE06": 6.9}, {"member": "8 layers", "note": "The bare film that its change counts from is only metastable, 0.21 J/m² over one that has left the phase, in r²SCAN+rVV10.", "r²SCAN+rVV10": 5.52, "one-shot HSE06": 6.26}, {"member": "12 layers", "note": "The bare film that its change counts from is only metastable, 0.32 J/m² over one that has left the phase, in r²SCAN+rVV10. Some of its molecules are on no cation, and its levels depend on how those are turned, so they aren't compared."}], "agreement": {"margin": 0.05, "all methods": {"on_each_member's_sign": {"agree": 3, "disagree": 0}, "on_each_pair's_order": {"agree": 3, "disagree": 0}}, "one-shot HSE06 against r²SCAN+rVV10": {"on_each_member's_sign": {"agree": 3, "disagree": 0}, "on_each_pair's_order": {"agree": 3, "disagree": 0}, "mean_difference": 0.747, "mean_absolute_difference_as_percent_of_the_mean_size": 12.5, "mean_absolute_difference_in_changes_between_members_as_percent_of_their_mean_size": 1.4}, "HSE06 against r²SCAN+rVV10": {"on_each_member's_sign": {"agree": 2, "disagree": 0}, "on_each_pair's_order": {"agree": 1, "disagree": 0}, "mean_difference": 0.735, "mean_absolute_difference_as_percent_of_the_mean_size": 11.8, "mean_absolute_difference_in_changes_between_members_as_percent_of_their_mean_size": 14.3}}}, {"quantity": "the energy of the change from the bare film, against free H2O at 0 K, in eV for the whole cell", "methods_and_checks": ["Single points, in VASP unless another code is named, on r²SCAN+rVV10 structures that the learned potential PET-MAD searched, at 0 K with static nuclei. One-shot HSE06 is HSE06's energy and levels on r²SCAN+rVV10's orbitals, without self-consistency. It hasn't been checked against measurements. A search with twice the effort, from another seed, found a lower form, by over 0.02 J/m², in 3 of 34 films with an ending or moved ions that keep their phase. The largest gain was 0.09 J/m², or 8% of their mean surface energy. The records give the forms so found, but a film with no such start may have missed as much."], "members": [{"member": "4 layers", "note": "The bare film that its change counts from is only metastable, 0.17 J/m² over one that has left the phase, in r²SCAN+rVV10.", "r²SCAN+rVV10": -10.013, "r²SCAN": -9.129, "PBEsol": -8.655, "LDA": -10.863, "one-shot HSE06": -7.957, "HSE06": -7.959}, {"member": "6 layers", "note": "The bare film that its change counts from is only metastable, 0.07 J/m² over one that has left the phase, in r²SCAN+rVV10.", "r²SCAN+rVV10": -10.315, "r²SCAN": -9.248, "PBEsol": -9.06, "LDA": -11.691, "one-shot HSE06": -7.985, "HSE06": -7.996}, {"member": "8 layers", "note": "The bare film that its change counts from is only metastable, 0.21 J/m² over one that has left the phase, in r²SCAN+rVV10.", "r²SCAN+rVV10": -10.593, "r²SCAN": -9.647, "PBEsol": -9.306, "LDA": -11.52, "one-shot HSE06": -8.415}, {"member": "12 layers", "note": "The bare film that its change counts from is only metastable, 0.32 J/m² over one that has left the phase, in r²SCAN+rVV10. Some of its molecules are on no cation, and its levels depend on how those are turned, so they aren't compared.", "r²SCAN+rVV10": -11.084, "r²SCAN": -10.117, "PBEsol": -9.808, "LDA": -12.009, "one-shot HSE06": -8.901}], "agreement": {"margin": 0.03, "all methods": {"on_each_member's_sign": {"agree": 4, "disagree": 0}, "on_each_pair's_order": {"agree": 4, "disagree": 1, "too_close_to_tell": 1}}, "r²SCAN against r²SCAN+rVV10": {"on_each_member's_sign": {"agree": 4, "disagree": 0}, "on_each_pair's_order": {"agree": 6, "disagree": 0}, "mean_difference": 0.966, "mean_absolute_difference_as_percent_of_the_mean_size": 9.2, "mean_absolute_difference_in_changes_between_members_as_percent_of_their_mean_size": 16.3}, "PBEsol against r²SCAN+rVV10": {"on_each_member's_sign": {"agree": 4, "disagree": 0}, "on_each_pair's_order": {"agree": 6, "disagree": 0}, "mean_difference": 1.29, "mean_absolute_difference_as_percent_of_the_mean_size": 12.3, "mean_absolute_difference_in_changes_between_members_as_percent_of_their_mean_size": 9.2}, "LDA against r²SCAN+rVV10": {"on_each_member's_sign": {"agree": 4, "disagree": 0}, "on_each_pair's_order": {"agree": 5, "disagree": 1}, "mean_difference": -1.02, "mean_absolute_difference_as_percent_of_the_mean_size": 9.7, "mean_absolute_difference_in_changes_between_members_as_percent_of_their_mean_size": 45.3}, "one-shot HSE06 against r²SCAN+rVV10": {"on_each_member's_sign": {"agree": 4, "disagree": 0}, "on_each_pair's_order": {"agree": 5, "disagree": 0, "too_close_to_tell": 1}, "mean_difference": 2.19, "mean_absolute_difference_as_percent_of_the_mean_size": 20.8, "mean_absolute_difference_in_changes_between_members_as_percent_of_their_mean_size": 23.7}, "HSE06 against r²SCAN+rVV10": {"on_each_member's_sign": {"agree": 2, "disagree": 0}, "on_each_pair's_order": {"agree": 1, "disagree": 0}, "mean_difference": 2.19, "mean_absolute_difference_as_percent_of_the_mean_size": 21.5, "mean_absolute_difference_in_changes_between_members_as_percent_of_their_mean_size": 87.7}}}, {"quantity": "the mean surface stress, in N/m", "methods_and_checks": ["Single points, in VASP unless another code is named, on r²SCAN+rVV10 structures that the learned potential PET-MAD searched, at 0 K with static nuclei. One-shot HSE06 is HSE06's energy and levels on r²SCAN+rVV10's orbitals, without self-consistency. It hasn't been checked against measurements. A search with twice the effort, from another seed, found a lower form, by over 0.02 J/m², in 3 of 34 films with an ending or moved ions that keep their phase. The largest gain was 0.09 J/m², or 8% of their mean surface energy. The records give the forms so found, but a film with no such start may have missed as much."], "members": [{"member": "4 layers", "note": "The bare film that its change counts from is only metastable, 0.17 J/m² over one that has left the phase, in r²SCAN+rVV10.", "r²SCAN+rVV10": -0.03}, {"member": "6 layers", "note": "The bare film that its change counts from is only metastable, 0.07 J/m² over one that has left the phase, in r²SCAN+rVV10.", "r²SCAN+rVV10": 0.03}, {"member": "8 layers", "note": "The bare film that its change counts from is only metastable, 0.21 J/m² over one that has left the phase, in r²SCAN+rVV10.", "r²SCAN+rVV10": 0.93}, {"member": "12 layers", "note": "The bare film that its change counts from is only metastable, 0.32 J/m² over one that has left the phase, in r²SCAN+rVV10. Some of its molecules are on no cation, and its levels depend on how those are turned, so they aren't compared.", "r²SCAN+rVV10": 0.89}]}, {"quantity": "the vacuum's level beside the polarisation's negative face, over that beside its positive one, in eV", "methods_and_checks": ["Single points, in VASP unless another code is named, on r²SCAN+rVV10 structures that the learned potential PET-MAD searched, at 0 K with static nuclei. One-shot HSE06 is HSE06's energy and levels on r²SCAN+rVV10's orbitals, without self-consistency. It hasn't been checked against measurements. A search with twice the effort, from another seed, found a lower form, by over 0.02 J/m², in 3 of 34 films with an ending or moved ions that keep their phase. The largest gain was 0.09 J/m², or 8% of their mean surface energy. The records give the forms so found, but a film with no such start may have missed as much. With hydrogen on the faces, the levels depend on which of several nearly tied arrangements is lowest. In 33 of our first 94 watered films with several forms, those within 0.1 eV of each other differed by over 0.5 eV in the vacuum's step, and by up to 1.9 eV, or 30% of an ionisation energy."], "members": [{"member": "4 layers", "note": "The bare film that its change counts from is only metastable, 0.17 J/m² over one that has left the phase, in r²SCAN+rVV10.", "r²SCAN+rVV10": -1.12, "r²SCAN": -1.13, "PBEsol": -1.01, "LDA": -0.96}, {"member": "6 layers", "note": "The bare film that its change counts from is only metastable, 0.07 J/m² over one that has left the phase, in r²SCAN+rVV10.", "r²SCAN+rVV10": -1.25, "r²SCAN": -1.26, "PBEsol": -1.13, "LDA": -1.07}, {"member": "8 layers", "note": "The bare film that its change counts from is only metastable, 0.21 J/m² over one that has left the phase, in r²SCAN+rVV10.", "r²SCAN+rVV10": 0.0, "r²SCAN": -0.01, "PBEsol": 0.03, "LDA": 0.07}], "agreement": {"margin": 0.05, "all methods": {"on_each_member's_sign": {"agree": 2, "disagree": 0, "too_close_to_tell": 1}, "on_each_pair's_order": {"agree": 3, "disagree": 0}}, "r²SCAN against r²SCAN+rVV10": {"on_each_member's_sign": {"agree": 2, "disagree": 0, "too_close_to_tell": 1}, "on_each_pair's_order": {"agree": 3, "disagree": 0}, "mean_difference": -0.01, "mean_absolute_difference_as_percent_of_the_mean_size": 1.3, "mean_absolute_difference_in_changes_between_members_as_percent_of_their_mean_size": 0.0}, "PBEsol against r²SCAN+rVV10": {"on_each_member's_sign": {"agree": 2, "disagree": 0, "too_close_to_tell": 1}, "on_each_pair's_order": {"agree": 3, "disagree": 0}, "mean_difference": 0.0867, "mean_absolute_difference_as_percent_of_the_mean_size": 11.0, "mean_absolute_difference_in_changes_between_members_as_percent_of_their_mean_size": 7.2}, "LDA against r²SCAN+rVV10": {"on_each_member's_sign": {"agree": 2, "disagree": 0, "too_close_to_tell": 1}, "on_each_pair's_order": {"agree": 3, "disagree": 0}, "mean_difference": 0.137, "mean_absolute_difference_as_percent_of_the_mean_size": 17.3, "mean_absolute_difference_in_changes_between_members_as_percent_of_their_mean_size": 8.8}}}, {"quantity": "the polar shift in the film's middle, as a percentage of the crystal's", "methods_and_checks": ["Single points, in VASP unless another code is named, on r²SCAN+rVV10 structures that the learned potential PET-MAD searched, at 0 K with static nuclei. One-shot HSE06 is HSE06's energy and levels on r²SCAN+rVV10's orbitals, without self-consistency. It hasn't been checked against measurements. A search with twice the effort, from another seed, found a lower form, by over 0.02 J/m², in 3 of 34 films with an ending or moved ions that keep their phase. The largest gain was 0.09 J/m², or 8% of their mean surface energy. The records give the forms so found, but a film with no such start may have missed as much. With hydrogen on the faces, the levels depend on which of several nearly tied arrangements is lowest. In 33 of our first 94 watered films with several forms, those within 0.1 eV of each other differed by over 0.5 eV in the vacuum's step, and by up to 1.9 eV, or 30% of an ionisation energy."], "members": [{"member": "4 layers", "note": "The bare film that its change counts from is only metastable, 0.17 J/m² over one that has left the phase, in r²SCAN+rVV10.", "r²SCAN+rVV10": 122.0}, {"member": "6 layers", "note": "The bare film that its change counts from is only metastable, 0.07 J/m² over one that has left the phase, in r²SCAN+rVV10.", "r²SCAN+rVV10": 105.0}, {"member": "8 layers", "note": "The bare film that its change counts from is only metastable, 0.21 J/m² over one that has left the phase, in r²SCAN+rVV10.", "r²SCAN+rVV10": 107.0}, {"member": "12 layers", "note": "The bare film that its change counts from is only metastable, 0.32 J/m² over one that has left the phase, in r²SCAN+rVV10. Some of its molecules are on no cation, and its levels depend on how those are turned, so they aren't compared.", "r²SCAN+rVV10": 107.0}]}]}